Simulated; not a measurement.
{"formula": "K2AgCoF6", "space_group": "P-1", "property": "electric field gradients and quadrupole couplings", "method": {"name": "r²SCAN+U (U = 2.3 eV on Co)", "program": "dft", "known_error": "In our tests on 74 crystals, none a known magnet or with a U, 83 quadrupole couplings lay typically 10% from the measured ones, but small ones can be far off, and in four salts with nearly degenerate d orbitals Fe's Mössbauer splittings were mostly 1.6 to 3 times too large."}, "notes": ["The gradients are for atoms at rest. Vzz is the tensor's principal value of largest size. A coupling is the size of eQVzz/h, for the isotope's tabulated quadrupole moment Q (Stone, IAEA, INDC(NDS)-0833, 2021). A site's number counts its element's sites in the structure's order.", "The gradients are those of the magnetic state, whose order, uneven filling of the orbitals or slight distortion can give a site a gradient or an asymmetry that the structure's symmetry forbids. Where it makes a site's atoms differ, the largest is given. An NQR line leaves out the hyperfine field of that order, which would split it.", "The remaining notes are on the crystal's structure and ground state.", "The crystal's structure is within 0.1 Å of space group I4/m.", "In our tests on five chlorides and bromides, the gap in r²SCAN with a U was up to 1.5 eV too narrow. We have tested no fluoride, whose gap may be several eV too narrow.", "r²SCAN+U can choose the wrong magnetic order, or give one to a crystal that really has none.", "With a U, an order of the d orbitals can distort a crystal far more than it really does."], "caution": "The crystal's structure or ground state is in some doubt; see the notes after the results.", "structure": {"cell": {"a": 5.862, "b": 5.908, "c": 6.001, "alpha": 119.31, "beta": 118.88, "gamma": 90.45}, "sites": [["K", "2i", 0.2494, 0.75, 0.4983], ["Ag", "1a", 0, 0, 0], ["Co", "1e", 0.5, 0.5, 0], ["F", "2i", 0.2205, 0.6692, 0.9981], ["F", "2i", 0.2746, 0.2708, 0.5486], ["F", "2i", 0.3382, 0.2221, 0.0032]], "relaxed_in": "r²SCAN+U (U = 2.3 eV on Co)", "starting_structure": "a calculated one from the Open Quantum Materials Database"}, "values": {"sites": {"K": {"Vzz_1e21_V_per_m2": -1.45, "asymmetry": 0.15, "isotope": "39K", "quadrupole_coupling_size_MHz": 2.11, "highest_NQR_line_MHz": 1.06}, "Ag": {"Vzz_1e21_V_per_m2": 1.15, "asymmetry": 0.57}, "Co": {"Vzz_1e21_V_per_m2": 20.8, "asymmetry": 0.13, "Vzz_axis": "at 37° to its shortest bond (to F)", "isotope": "59Co", "quadrupole_coupling_size_MHz": 211, "highest_NQR_line_MHz": 45.2}, "F1": {"Vzz_1e21_V_per_m2": 9.22, "asymmetry": 0.16}, "F2": {"Vzz_1e21_V_per_m2": 9.05, "asymmetry": 0.22}, "F3": {"Vzz_1e21_V_per_m2": 9.36, "asymmetry": 0.1}}}, "ground_state": {"method": "r²SCAN+U", "program": "dft", "energy_above_hull_meV_per_atom": 2, "magnetic_order": "antiferromagnetic"}, "notes_on_the_results": {"notes": ["By Löwdin's projections, Co's d orbitals hold 6.76 electrons, and dxy + dx²−y² − (dxz + dyz)/2 − dz² is +0.72, with z along the axis of Vzz. These counts move charge from anions to cations, so they compare only between sites with like neighbours, and to about 0.03 electron. A positive imbalance makes Vzz more positive, but uneven p orbitals, which aren't counted, often outweigh it.", "The remaining notes are on the crystal's structure and ground state.", "The crystal's relaxation began in space group R-3 with 10 atoms in the primitive cell, and didn't keep that symmetry.", "The electrons with a U may settle in several states, and this is the lowest that a search found in this cell."]}, "run_times": {"this_property": ["r²SCAN+U single point with electric field gradients (20 atoms, 140 k-points, spin-polarised): 1.8 min on 16 vCPUs (Intel Xeon).", "r²SCAN+U single point (20 atoms, 140 k-points, spin-polarised): 1.8 min on 16 vCPUs (Intel Xeon).", "Together these used 57 vCPU-minutes."]}}